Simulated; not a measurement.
{"formula": "CuCdCr4O8", "space_group": "I-4m2", "property": "Bader charges", "method": {"name": "r²SCAN+U (U = 3 eV on Cu and 1 eV on Cr), with Bader's analysis of the density", "program": "our DFT code", "known_error": "In our tests on over 100 crystals, our DFT code's and VASP's mean charges of an element differed by 0.01 e in the median, and by about 0.3 e at most, in perchlorates, where our DFT code's match a calculation with all the electrons."}, "notes": ["A Bader charge is not an oxidation state: in a salt it's usually smaller, and in an alloy it also counts how the atoms share the space.", "Our own script averages the atoms' charges, and gives any maximum of the density on a bond between two like atoms of a non-metal or metalloid to those atoms.", "The remaining notes are on the crystal's structure and ground state.", "In our tests on ten oxides and oxychlorides of divalent Cu, the gap in r²SCAN with a U missed measured ones by 0.4 eV on average, and was from 1.0 too narrow to 0.4 too wide.", "r²SCAN+U can choose the wrong magnetic order, or give one to a crystal that really has none.", "With a U, an order of the d orbitals can distort a crystal far more than it really does."], "structure": {"cell": {"a": 6.083, "c": 8.19}, "sites": [["Cu", "2a", 0, 0, 0], ["Cd", "2c", 0, 0.5, 0.25], ["Cr", "8i", 0.2512, 0, 0.3745], ["O", "8i", 0.2074, 0, 0.6121], ["O", "8i", 0.2825, 0, 0.1267]], "relaxed_in": "r²SCAN+U (U = 3 eV on Cu and 1 eV on Cr)", "starting_structure": "a calculated one from the Alexandria database"}, "values": {"mean_charges_e": {"Cu": 1.16, "Cd": 1.31, "Cr": 1.86, "O": -1.24}, "mean_basin_volumes_Å3": {"Cu": 11.6, "Cd": 15.4, "Cr": 7.8, "O": 11.7}}, "ground_state": {"method": "r²SCAN+U", "program": "our DFT code", "energy_above_hull_meV_per_atom": 16, "magnetic_order": "antiferromagnetic"}, "notes_on_the_results": {"notes": ["The remaining notes are on the crystal's structure and ground state.", "The crystal's relaxation began in space group F-43m with 14 atoms in the primitive cell, and didn't keep that symmetry."]}, "run_times": {"this_property": ["Our DFT code, r²SCAN+U single point with Bader charges (28 atoms, 144 k-points, spin-polarised): 2.1 min on 16 vCPUs (Intel Xeon)."]}}